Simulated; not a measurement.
{"formula": "Sc2Tl", "space_group": "P6_3/mmc", "property": "relaxed structure and formation energy", "method": {"name": "r²SCAN", "program": "our DFT code", "known_error": "On alloys and other crystals with few anions or none in our tests, it missed measured formation enthalpies by 0.05 eV per atom and volumes by 1.5% on average. Its competing phases and elements may have used any of our builds. Put on one zero, their energies agreed within 0.13 meV per atom in nine of ten, but about one magnetic run in fifty ended in another state."}, "notes": ["A learned potential took the relaxation's first steps, and DFT finished it. No distortion of lower symmetry was looked for, except any that an order of spins or orbitals brings, so the crystal may be unstable against one.", "The values with spin–orbit coupling rest on a further run, with no atom moved and the spins started along c. All the others leave it out. In our tests on six compounds, our DFT code and VASP differed by 0.01 eV per atom on average in the coupling's effect on the formation energy.", "The hull is built from a list of measured and predicted phases of these elements, in the same method. Most of those were relaxed by a learned potential and then loosely by DFT, which in a few left the potential's cell as it was.", "In our tests the cohesive energies of 22 transition metals missed by 0.4 eV per atom on average, and a compound carries its elements' errors in proportion.", "Without spin–orbit coupling, which lowers free atoms of Tl, Pb, Bi and Po, the cohesive energy is too high.", "The states at the Fermi level are averaged over about 0.1 eV.", "A label such as Sc1 counts that element's sites, in the structure's order.", "The formation energy is relative to hcp Sc (ferromagnetic in r²SCAN, unlike the real metal; the moments lower that metal by about 40 meV per Sc atom) and hcp Tl.", "Our list of phases has no other structure of this formula, so none was compared.", "r²SCAN can give a metal moments that are too large, or that the real one lacks, and can choose the wrong order."], "caution": "Some of these results are doubtful; see the notes after them.", "structure": {"cell": {"a": 5.042, "c": 6.275}, "sites": [["Sc", "2a", 0, 0, 0], ["Sc", "2c", "1/3", "2/3", 0.25], ["Tl", "2d", "1/3", "2/3", 0.75]], "relaxed_in": "r²SCAN", "before_relaxation": {"source": "a calculated one from the Open Quantum Materials Database", "space_group": "P6_3/mmc", "cell": {"a": 5.041, "c": 6.275}, "sites": [["Sc", "2a", 0, 0, 0], ["Sc", "2c", "1/3", "2/3", 0.25], ["Tl", "2d", "1/3", "2/3", 0.75]]}}, "values": {"formation_energy_eV_per_atom": -0.374, "energy_above_hull_meV_per_atom": 0, "cohesive_energy_eV_per_atom": 3.75, "band_gap_eV": 0.0, "states_at_fermi_level_per_eV_per_atom": 0.42, "unenhanced_sommerfeld_coefficient_mJ_per_K2_per_mol_of_atoms": 1.0, "density_g_per_cm3": 7.07, "volume_Å3_per_atom": 23.02, "magnetic_order": "antiferromagnetic", "kind_of_order_is_decided_in_this_method": true, "net_moment_μB_per_formula_unit": 0.0, "formation_energy_with_spin_orbit_eV_per_atom": -0.417, "band_gap_with_spin_orbit_eV": 0.0, "states_at_fermi_level_with_spin_orbit_per_eV_per_atom": 0.42, "dimensions_of_bonding": 3, "is_polar": false, "nearest_neighbours_Å": {"Sc–Tl": 2.91, "Sc–Sc": 3.14}, "neighbours": {"Sc1": "8 Sc (2 at 3.14 and 6 at 3.31 Å) and 6 Tl at 3.31 Å", "Sc2": "5 Tl (3 at 2.91 and 2 at 3.14 Å) and 6 Sc at 3.31 Å", "Tl": "11 Sc (3 at 2.91, 2 at 3.14 and 6 at 3.31 Å)"}, "lowest_mixture_of_other_formulas": [{"formula": "Sc7Tl3", "space_group": "Immm", "share_of_atoms": 0.556, "formation_energy_eV_per_atom": -0.327, "structure_is_from": "Alexandria"}, {"formula": "Sc5Tl3", "space_group": "P6_3/mcm", "share_of_atoms": 0.444, "formation_energy_eV_per_atom": -0.37, "structure_is_by_analogy": true}], "energy_above_that_mixture_meV_per_atom": -28}, "notes_on_the_results": {"notes": ["The relaxed crystal is itself among the listed phases, one built by analogy with a form of Sc₂In.", "In its magnetic order, a distortion shifts atoms by up to 0.06 Å, which is averaged out in the structure that is given."]}, "run_times": {"relaxation_and_ground_state": ["The learned potential PET-MAD, first guess at the structure, which DFT may not use (6 atoms): 17 s on 4 vCPUs (Intel Xeon).", "Our DFT code, r²SCAN single point, 9 runs (6 atoms): from 7 s (448 k-points, light settings) to 38 s (448 k-points, spin-polarised, light settings) on 4 vCPUs (Intel Xeon), summing to 2.8 min.", "Our DFT code, r²SCAN single point, 7 runs (spin-polarised): from 11 s (12 atoms, 224 k-points, light settings) to 94 s (24 atoms, 288 k-points) on 16 vCPUs, summing to 3.5 min.", "Our DFT code, r²SCAN relaxation, 2 runs (spin-polarised, 5 steps): 13 s (6 atoms, 384 k-points) and 60 s (24 atoms, 80 k-points) on 16 vCPUs (Intel Xeon).", "Our DFT code, r²SCAN single point with band energies (24 atoms, 288 k-points, bands at 102 k-points, spin-polarised): 2.8 min on 16 vCPUs (Intel Xeon).", "Our DFT code, r²SCAN single point with density of states (24 atoms, 36 k-points, 288-point k-mesh for the density of states, spin-polarised): 58 s on 16 vCPUs (Intel Xeon).", "Our DFT code, r²SCAN+SOC single point with density of states (24 atoms, 36 k-points, 288-point k-mesh for the density of states): 3.8 min on 16 vCPUs (Intel Xeon).", "Together these used 3.5 vCPU-hours."]}}